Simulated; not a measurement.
{"material": "amorphous Ni₈₃B₁₇", "nominal_atomic_percent": {"B": 17.0, "Ni": 83.0}, "how_its_cells_were_made": "The learned potential PET-MAD-S 1.6 cooled 6 melts of about 100 atoms (starting temperature 2400 to 2600 K) at 65 to 71 K/ps, with its pressure corrected to DFT's, to 45% of their starting temperature, and then to 300 K in a few ps. VASP, in r²SCAN at one k-point, with collinear spin from a ferromagnetic start, then relaxed each glass's atoms and volume at 0 K. So fast a quench leaves more disorder than a real glass has, and the composition may really crystallise or unmix.", "cell": "Number 3 of 6. One cell's values scatter about the glass's.", "atoms_in_the_cell": {"B": 18, "Ni": 85}, "structure": {"method": "A learned potential's quench, relaxed in r²SCAN by VASP.", "cubic_cell_side_angstrom": 10.016, "positions_angstrom": {"B": [[1.71, 1.69, 8.7], [2.02, 6.51, 1.22], [0.97, 7.96, 3.49], [4.78, 8.07, 3.91], [3.25, 0.5, 1.01], [2.55, 0.32, 5.03], [5.29, 4.11, 7.25], [4.92, 3.1, 0.56], [8.36, 2.77, 9.7], [6.72, 5.35, 4.32], [2.24, 4.96, 6.83], [5.31, 1.27, 8.08], [6.31, 9.22, 6.37], [0.5, 3.53, 3.51], [7.88, 1.79, 2.67], [8.4, 4.95, 7.21], [8.96, 5.43, 1.32], [3.07, 1.94, 6.19]], "Ni": [[9.03, 7.77, 3.93], [0.73, 6.93, 5.28], [2.85, 8.54, 3.95], [9.11, 3.43, 1.67], [7.43, 0.83, 9.39], [5.44, 2.23, 6.23], [9.0, 1.14, 1.06], [8.25, 6.82, 10.0], [9.53, 1.19, 6.1], [1.72, 6.77, 7.51], [6.7, 7.49, 4.55], [1.33, 0.74, 0.46], [2.17, 0.61, 2.9], [0.27, 4.98, 6.97], [4.39, 9.85, 2.54], [8.14, 9.23, 5.66], [1.44, 8.92, 8.71], [0.67, 9.63, 4.66], [3.59, 3.84, 5.9], [0.73, 6.8, 9.63], [3.92, 5.67, 7.56], [9.69, 1.68, 3.46], [5.62, 6.38, 0.89], [9.4, 3.46, 5.24], [9.56, 8.95, 0.05], [0.42, 2.84, 9.68], [5.76, 9.82, 4.58], [9.64, 5.27, 3.38], [5.97, 1.82, 3.23], [7.58, 1.82, 4.92], [7.21, 0.95, 7.07], [0.09, 8.78, 6.84], [5.39, 3.78, 4.39], [0.9, 4.85, 1.13], [7.62, 3.75, 3.48], [3.12, 6.29, 5.35], [2.07, 8.61, 1.14], [8.75, 2.94, 7.7], [4.43, 8.79, 0.34], [3.17, 3.96, 3.51], [5.6, 5.7, 5.96], [2.86, 2.75, 0.06], [6.33, 2.91, 8.66], [1.96, 6.19, 3.2], [4.14, 0.24, 6.52], [4.89, 6.03, 3.65], [5.07, 1.19, 0.11], [7.12, 3.88, 6.12], [0.1, 7.07, 1.85], [9.13, 6.83, 7.75], [7.25, 4.68, 0.48], [3.25, 0.43, 8.9], [3.59, 8.23, 8.05], [0.15, 9.47, 2.36], [6.76, 8.55, 0.04], [1.43, 4.62, 4.96], [1.44, 2.98, 7.16], [8.17, 8.37, 1.83], [9.23, 4.8, 9.2], [5.51, 4.24, 2.09], [9.77, 0.82, 8.47], [7.45, 6.09, 2.56], [3.93, 1.62, 4.41], [4.76, 4.65, 9.46], [6.68, 0.23, 1.63], [6.78, 5.26, 8.17], [6.87, 2.51, 1.07], [5.47, 7.08, 8.75], [1.5, 2.7, 2.07], [1.71, 0.64, 6.95], [1.99, 4.7, 8.89], [5.66, 9.41, 8.21], [3.76, 7.27, 2.06], [3.3, 4.88, 1.35], [2.36, 8.56, 6.17], [3.88, 2.68, 7.98], [3.24, 6.67, 9.71], [8.37, 5.88, 5.4], [8.02, 9.95, 3.5], [3.94, 2.22, 2.07], [5.98, 8.13, 2.37], [8.16, 8.99, 8.14], [4.77, 7.96, 5.96], [6.98, 7.4, 6.95], [1.58, 2.17, 4.8]]}}, "density": {"method": "The volume that VASP's r²SCAN gave after the learned potential's quench.", "known_error": "Against 31 measured amorphous metals it was 3% high on average, and its root-mean-square error in a change was 9%.", "g_per_cm3": 8.57}}